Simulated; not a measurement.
{"formula": "Rb2PbMnCl6", "space_group": "Fm-3m", "property": "magnetic ground state among collinear orders", "method": {"name": "r²SCAN+U+rVV10 (U = 1.7 eV on Mn)", "program": "dft", "known_error": "On oxides and halides with a U in our tests, it told rightly whether a magnet has a net moment or is an antiferromagnet in 158 of 184, missed measured ordered moments by 0.3 μB on average, and gave an order to 10 of 11 that really have none. Its competing phases and elements may have used any of our builds. Put on one zero, their energies agreed within 0.13 meV per atom in nine of ten, but about one magnetic run in fifty ended in another state."}, "notes": ["The moments are spins alone, and a site's is that within a sphere whose radius is about 0.4 of its atom's shortest bond.", "The values with spin–orbit coupling rest on a further run, with no atom moved and the spins started along c. All the others leave it out.", "In our tests on five chlorides and bromides, the gap in r²SCAN with a U was up to 1.5 eV too narrow.", "With spin–orbit coupling a gap in r²SCAN+U+rVV10 is usually too narrow, so it needn't be nearer the real one than the gap without."], "caution": "Some of these results are doubtful; see the notes after them.", "values": {"magnetic_order": "antiferromagnetic", "kind_of_order_is_decided_in_this_method": true, "net_moment_μB_per_formula_unit": 0.0, "site_moments_μB": {"Mn": [4.45, -4.45]}, "with_spin_orbit": {"sizes_of_spin_moments_μB": {"Mn": 4.44}}, "without_it_on_the_same_k_points": {"sizes_of_spin_moments_μB": {"Mn": 4.44}}, "list_of_orders": [{"order": "the ground state's order (spins opposed in half of the Mn–Mn pairs at 7.51 Å)", "energy_meV_per_magnetic_atom": -4.8}, {"order": "spins opposed in 2/3 of the Mn–Mn pairs at 7.51 Å", "energy_meV_per_magnetic_atom": -0.7}, {"order": "parallel spins", "energy_meV_per_magnetic_atom": 0}]}, "structure": {"cell": {"a": 10.62}, "sites": [["Rb", "8c", 0.25, 0.25, 0.25], ["Pb", "4a", 0, 0, 0], ["Mn", "4b", 0.5, 0.5, 0.5], ["Cl", "24e", 0.2643, 0, 0]], "relaxed_in": "r²SCAN+U+rVV10 (U = 1.7 eV on Mn)", "starting_structure": "a calculated one from the Alexandria database"}, "ground_state": {"method": "r²SCAN+U+rVV10", "program": "dft", "energy_above_hull_meV_per_atom": 47}, "notes_on_the_results": {"notes": ["By their coarse meshes of k-points, the list's energies can be several meV off.", "Spins are opposed in half of the Mn–Mn pairs at 7.51 Å and in all at 10.62 Å. The spins form alternating (111) layers, 6.1 Å apart. With its spins parallel, the net moment is 5.00 μB per formula unit, which counts the spin outside the spheres too.", "This is the lowest state found from three collinear starts. The list's distances and energies, per Mn, are from rougher runs with fewer k-points, on the structure relaxed from parallel spins. With the full k-points, and relaxed only where that promised a gain, this state lies 4.8 meV per Mn below parallel spins. Relaxing this order promised next to no gain, so its structure is the one to which the parallel start relaxed."]}}